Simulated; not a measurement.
{"formula": "NaTlS2", "space_group": "R-3m", "property": "band gap under pressure", "method": {"name": "r²SCAN, from cells of slightly less and more volume with the shape and atoms relaxed, at 0 K", "program": "dft", "known_error": "In our tests of r²SCAN on nine mostly stiff crystals without moments, the gap's dE/d ln V was on average 1.0 eV from the measured one and its dE/dP 7 meV per GPa, though a soft crystal's error per GPa can be many times that."}, "notes": ["The slopes leave out spin–orbit coupling, which can change them."], "caution": "Some of these results are doubtful; see the notes after them.", "values": {"gap_slope_with_pressure_meV_per_GPa": -0.8, "gap_slope_with_log_volume_eV": 0.04, "least_direct_gap_slope_with_log_volume_eV": -0.48, "hydrostatic_bulk_modulus_GPa": 45.1}, "structure": {"cell": {"a": 3.922, "c": 20.023}, "sites": [["Na", "3a", 0, 0, 0], ["Tl", "3b", 0, 0, 0.5], ["S", "6c", 0, 0, 0.2426]], "relaxed_in": "r²SCAN", "starting_structure": "a calculated one from the Open Quantum Materials Database"}, "ground_state": {"method": "r²SCAN", "program": "dft", "energy_above_hull_meV_per_atom": 6, "band_gap_eV": 1.05, "band_gap_with_spin_orbit_eV": 1.05, "magnetic_order": "none"}, "notes_on_the_results": {"notes": ["With 2% less and more volume (steps of 0.02 in ln V), and the shape and atoms relaxed, the pressure changes by +0.94 and −0.86 GPa, which is a bulk modulus of 45.1 GPa. Each 1% of volume changes a by 0.26% and c by 0.47%.", "The r²SCAN gap changes by −1 meV when squeezed and by +1 meV when stretched, so dE/d ln V is 0.04 eV and dE/dP is −0.8 meV per GPa.", "The least direct gap changes by +10 meV when squeezed and by −10 meV when stretched, so its dE/d ln V is −0.48 eV and its dE/dP is 10.7 meV per GPa.", "A slope of under 1 eV in the volume is within the method's error, so even its sign is unsure.", "The remaining notes are on the crystal's structure and ground state.", "The crystal lies 6 meV per atom above another structure of this formula, one from Alexandria in space group Pna2_1.", "Without spin–orbit coupling, a narrow gap in r²SCAN of a compound of Sb, Te, Hg or Tl can be too wide as well as too narrow."]}, "run_times": {"this_property": ["r²SCAN relaxation in a fixed cell, 5 runs (4 atoms, 500 k-points): from 7 s (1 step) to 9 s (3 steps) on 4 vCPUs (Intel Xeon), summing to 41 s.", "r²SCAN single point with band energies, 3 runs (4 atoms, 108 k-points, bands at 47 k-points): 5 s each on 4 vCPUs (Intel Xeon), summing to 15 s.", "Together these used 3.7 vCPU-minutes."]}}